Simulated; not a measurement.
{"formula": "PdGaSn", "space_group": "F-43m", "property": "relaxed structure and formation energy", "method": {"name": "r²SCAN", "program": "dft", "known_error": "On alloys and other crystals with few anions or none in our tests, it missed measured formation enthalpies by 0.05 eV per atom and volumes by 1.5% on average. Its competing phases and elements may have used any of our builds. Put on one zero, their energies agreed within 0.13 meV per atom in nine of ten, but about one magnetic run in fifty ended in another state."}, "notes": ["A learned potential took the relaxation's first steps, and DFT finished it. No distortion of lower symmetry was looked for, except any that an order of spins or orbitals brings, so the crystal may be unstable against one.", "The values with spin–orbit coupling rest on a further run, with no atom moved. All the others leave it out.", "The hull is built from a list of measured and predicted phases of these elements, in the same method. Most of those were relaxed by a learned potential and then loosely by DFT, which in a few left the potential's cell as it was.", "In our tests the cohesive energies of 22 transition metals missed by 0.4 eV per atom on average, and a compound carries its elements' errors in proportion.", "The states at the Fermi level are averaged over about 0.1 eV.", "The formation energy is relative to fcc Pd (ferromagnetic in r²SCAN, unlike the real metal; the moments lower that metal by about 10 meV per Pd atom), α-Ga and grey Sn.", "Our list of phases has no other structure of this formula, so none was compared.", "r²SCAN puts grey tin, the reference for Sn, about 0.1 eV per atom too far below white tin, the metal (against the real difference in Mehl et al., arXiv:2010.07168). So a metal's formation energy can be about 0.1 eV too high for each Sn atom, as our fit to measured intermetallics also finds, with a wide scatter. That changes its energy above the hull only where elemental Sn is a competing phase."], "structure": {"cell": {"a": 6.207}, "sites": [["Pd", "4a", 0, 0, 0], ["Ga", "4c", 0.25, 0.25, 0.25], ["Sn", "4d", 0.75, 0.75, 0.75]], "relaxed_in": "r²SCAN", "before_relaxation": {"source": "a calculated one from the Open Quantum Materials Database", "space_group": "F-43m", "cell": {"a": 6.275}, "sites": [["Pd", "4a", 0, 0, 0], ["Ga", "4c", 0.25, 0.25, 0.25], ["Sn", "4d", 0.75, 0.75, 0.75]]}}, "values": {"formation_energy_eV_per_atom": -0.39, "energy_above_hull_meV_per_atom": 48, "cohesive_energy_eV_per_atom": 3.79, "band_gap_eV": 0.0, "states_at_fermi_level_per_eV_per_atom": 0.33, "unenhanced_sommerfeld_coefficient_mJ_per_K2_per_mol_of_atoms": 0.77, "density_g_per_cm3": 8.19, "volume_Å3_per_atom": 19.92, "magnetic_order": "none", "formation_energy_with_spin_orbit_eV_per_atom": -0.386, "band_gap_with_spin_orbit_eV": 0.0, "states_at_fermi_level_with_spin_orbit_per_eV_per_atom": 0.32, "dimensions_of_bonding": 3, "is_polar": false, "nearest_neighbours_Å": {"Pd–Ga": 2.69, "Pd–Sn": 2.69}, "neighbours": {"Pd": "4 Ga at 2.69 Å and 4 Sn at 2.69 Å", "Ga": "4 Pd at 2.69 Å and 6 Sn at 3.10 Å", "Sn": "4 Pd at 2.69 Å and 6 Ga at 3.10 Å"}, "lowest_mixture_of_other_formulas": [{"formula": "PdGa", "space_group": "P2_13", "share_of_atoms": 0.667, "formation_energy_eV_per_atom": -0.656, "structure_is_from": "the Materials Project"}, {"formula": "Sn", "share_of_atoms": 0.333}], "energy_above_that_mixture_meV_per_atom": 48}, "notes_on_the_results": {"notes": ["The relaxed crystal is itself among the listed phases, one from OQMD.", "No lower state came from starting with parallel spins."]}, "run_times": {"relaxation_and_ground_state": ["The learned potential PET-MAD, first guess at the structure, which DFT may not use (3 atoms): 11 s on 4 vCPUs (AMD EPYC).", "r²SCAN single point, 4 runs (3 atoms): from 5 s (8×8×8 k-mesh, light settings) to 7 s (8×8×8 k-mesh, spin-polarised, light settings) on 4 vCPUs (AMD EPYC), summing to 25 s.", "r²SCAN relaxation, 2 runs (3 atoms, 4 steps): 8 s (9×9×9 k-mesh) and 14 s (15×15×15 k-mesh) on 4 vCPUs (AMD EPYC).", "r²SCAN single point with band energies (3 atoms, 9×9×9 k-mesh, bands at 132 k-points): 9 s on 4 vCPUs (AMD EPYC).", "r²SCAN single point with density of states (3 atoms, 13×13×13 k-mesh): 10 s on 4 vCPUs (AMD EPYC).", "r²SCAN+SOC single point with density of states (3 atoms, 13×13×13 k-mesh): 27 s on 4 vCPUs (AMD EPYC).", "Together these used 6.9 vCPU-minutes."]}}